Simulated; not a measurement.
{"formula": "Cu3TaTe3S", "space_group": "R3m", "property": "band gap under pressure", "method": {"name": "r²SCAN+rVV10, from cells of slightly less and more volume with the shape and atoms relaxed, at 0 K", "program": "dft", "known_error": "In our tests of r²SCAN on nine mostly stiff crystals without moments, the gap's dE/d ln V was on average 1.0 eV from the measured one and its dE/dP 7 meV per GPa, though a soft crystal's error per GPa can be many times that."}, "notes": ["The slopes leave out spin–orbit coupling, which can change them.", "The remaining notes are on the crystal's structure and ground state.", "r²SCAN+rVV10 puts Cu's and Ag's filled d levels too high, so such a compound's gap is typically 0.6 to 1.1 eV too narrow, and can close."], "structure": {"cell": {"a": 8.12, "c": 10.245}, "sites": [["Cu", "9b", 0.161, 0.839, 0], ["Ta", "3a", 0, 0, 0.1705], ["Te", "9b", 0.1776, 0.8224, 0.2544], ["S", "3a", 0, 0, 0.9452]], "relaxed_in": "r²SCAN+rVV10", "starting_structure": "a calculated one, made by putting other elements into a structure from the Materials Project or the Crystallography Open Database and relaxing it with the learned potential PET-OMat"}, "values": {"gap_slope_with_pressure_meV_per_GPa": -36.7, "gap_slope_with_log_volume_eV": 1.46, "least_direct_gap_slope_with_log_volume_eV": 1.92, "hydrostatic_bulk_modulus_GPa": 39.9}, "ground_state": {"method": "r²SCAN+rVV10", "program": "dft", "energy_above_hull_meV_per_atom": 18, "band_gap_eV": 1.2, "band_gap_with_spin_orbit_eV": 1.15, "magnetic_order": "none"}, "notes_on_the_results": {"notes": ["With 2% less and more volume (steps of 0.02 in ln V), and the shape and atoms relaxed, the pressure changes by +0.84 and −0.76 GPa, which is a bulk modulus of 39.9 GPa. Each 1% of volume changes a by 0.27% and c by 0.45%.", "The r²SCAN+rVV10 gap changes by −30 meV when squeezed and by +28 meV when stretched, so dE/d ln V is 1.46 eV and dE/dP is −36.7 meV per GPa.", "The least direct gap changes by −40 meV when squeezed and by +37 meV when stretched, so its dE/d ln V is 1.92 eV and its dE/dP is −48.0 meV per GPa."]}, "run_times": {"this_property": ["r²SCAN+rVV10 relaxation in a fixed cell, 5 runs (8 atoms, 256 k-points): from 8 s (1 step) to 26 s (5 steps) on 16 vCPUs (AMD EPYC), summing to 75 s.", "r²SCAN+rVV10 single point with band energies, 3 runs (8 atoms, 54 k-points, bands at 27 k-points): 15 to 18 s each on 4 vCPUs (AMD EPYC), summing to 51 s.", "Together these used 23 vCPU-minutes."]}}